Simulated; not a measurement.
{"material": "amorphous Al₀.₇Ta₀.₃O₁.₅₄N₀.₁₇ on Si", "family": "amorphous insulators on silicon, germanium and other cubic channels", "design": {"channel": "Si", "host": "Al", "guest": "Ta", "share": 0.3, "nitrogen": 0.1}, "what": "one periodic stack of amorphous Al₀.₇Ta₀.₃O₁.₅₄N₀.₁₇ and Si(001), with two interfaces", "formula": "Al33Ta14N9O87Si88", "method": "A stack is periodic, with two abrupt interfaces on Si(001), and has no native oxide, interlayer, hydrogen or fixed charge. The insulator has just enough extra anions to take the electrons of the faces' cut bonds. The insulator was melted and quenched between the faces by the learned potential PET-MAD, with every mass set to 25 u, under restraints that keep the channel whole, its back bonds free of anions, the anions apart and the film unpolarised. Then r²SCAN relaxed it for up to about eight steps at one k-point, with the channel's inner planes held, and lined up the two sides by the potentials at their atoms. The insulator's edges are medians over 6 cells of the glass alone, which PET-MAD quenched and r²SCAN relaxed. They are from PBE0 with 1/ε∞ of exact exchange, in one snapshot of PET-MAD's zero-point and 300 K vibrations. The channel's edges are HSE06's at r²SCAN's lattice, with the valence edge raised as spin–orbit coupling raises r²SCAN's. The code is our DFT code, but for the channel's lattice and spin–orbit shift and the glass's ε∞, which are VASP's.", "check_against_measurements": {"summary": "This method failed its check, against internal photoemission from one group on 12 channels and photoemission from seven groups on silicon. Between channels, a change in the insulator's conduction edge over the channel's valence edge was 0.68 eV off (root mean square), where 0.5 was allowed and predicting no change gives 0.70. A change of insulator was 0.69 eV off for electrons, against 0.64, and 0.87 for holes, against 0.92. Without silica, both were about twice as far off as predicting no change. Against internal photoemission, the conduction edges of insulators other than silica lay 0.5 eV too low on silicon, on average, and 0.5 eV too high on germanium. Barriers for holes were 0.7 eV too high on average, and Al₂O₃'s and HfO₂'s on silicon 0.9 to 2.3 eV too high. Nine of the alloy channels weren't compared, SiGe among them. The channel's gap, which the barrier for electrons subtracts, is unchecked, as are the density, the permittivity and the bonds.", "properties": {}}, "caveats": ["The potential feels no long-range field, and it sets where the ions near the interface end up, and so the interface's dipole. Melting eight pairs again in r²SCAN moved their mean barriers by up to 0.7 eV, and the standard errors leave that out.", "A stack has a gap if r²SCAN gives it over 0.3 eV at its one k-point. The others are averaged in, and the mean is unsound if they are the majority.", "By our own rule, a cell is partly crystallised if its cations' strongest Bragg peak is over half a perfect crystal's. Glassy ones have 0.15 to 0.4 of it, and some lie between.", "The hybrid's gaps of these glasses can miss those of real films by about 2 eV either way. Silica's is 9.9 eV against a measured 8.9 (Afanas'ev and Stesmans, 2000)."], "why_null": "On silicon, melts by this potential put the conduction edges of Al₂O₃, AlN and ZrO₂ 0.9 to 1.7 eV below those from internal photoemission, so such melts' barriers are left null where the cations are mostly Al or mostly Zr.", "against_photoemission": "This very pair wasn't compared. In the check's Al₂O₃ on Si, the insulator's conduction edge over the channel's valence edge is 1.37 eV below the median of 4 series of measurements (whose values span 0.6 eV), and the barrier for holes is 1.87 eV above the median of 6 series of measurements (whose values span 1.0 eV). Nitrogen moves the valence edge, and this design may miss by another amount.", "this_stack": {"electron_barrier_ev": null, "hole_barrier_ev": null, "r2scan_gap_at_one_k_point_ev": 0.766}, "mean_of_all_stacks": {"electron_barrier_ev": null, "hole_barrier_ev": null, "percent_with_a_gap": 60.0}, "partly_crystallised": false, "strongest_bragg_peak_of_the_cations": 0.246, "mean_atom_of_the_channel_faces": {"bonds_to_insulator_anions": 2.0, "bonds_to_insulator_cations": 0.062, "bonds_along_the_face": 0.0, "share_with_under_four_bonds": 0.0}, "largest_force_left_ev_angstrom": 0.294, "quench_ps": 13.8, "structure_from_learned_potential": {"lattice_angstrom": [[10.88, 0.0, 0.0], [0.0, 10.88, 0.0], [0.0, 0.0, 32.131]], "sites_fractional": [["Si", 0.0115, 0.0067, 0.4163], ["Si", 0.2007, 0.2075, 0.4214], ["Si", 0.0072, 0.4789, 0.4227], ["Si", 0.2709, 0.7762, 0.4252], ["Si", 0.4818, 0.984, 0.4222], ["Si", 0.7984, 0.2745, 0.4283], ["Si", 0.48, 0.5228, 0.4328], ["Si", 0.8049, 0.8031, 0.4253], ["Si", 0.1249, 0.3652, 0.3768], ["Si", 0.372, 0.1283, 0.3825], ["Si", 0.1336, 0.8745, 0.3782], ["Si", 0.3724, 0.6302, 0.3816], ["Si", 0.6248, 0.3824, 0.3929], ["Si", 0.8799, 0.1344, 0.3781], ["Si", 0.6375, 0.8812, 0.3837], ["Si", 0.8901, 0.6337, 0.3863], ["Si", 0.0001, 0.2506, 0.3346], ["Si", 0.255, 0.0035, 0.3376], ["Si", 0.004, 0.7502, 0.3385], ["Si", 0.2522, 0.5006, 0.3391], ["Si", 0.5052, 0.2578, 0.3433], ["Si", 0.7516, 0.0057, 0.3385], ["Si", 0.5056, 0.753, 0.3405], ["Si", 0.7503, 0.5048, 0.3445], ["Si", 0.125, 0.125, 0.2963], ["Si", 0.375, 0.375, 0.2963], ["Si", 0.125, 0.625, 0.2963], ["Si", 0.375, 0.875, 0.2963], ["Si", 0.625, 0.125, 0.2963], ["Si", 0.875, 0.375, 0.2963], ["Si", 0.625, 0.625, 0.2963], ["Si", 0.875, 0.875, 0.2963], ["Si", 0.0, 0.0, 0.2539], ["Si", 0.25, 0.25, 0.2539], ["Si", 0.0, 0.5, 0.2539], ["Si", 0.25, 0.75, 0.2539], ["Si", 0.5, 0.0, 0.2539], ["Si", 0.75, 0.25, 0.2539], ["Si", 0.5, 0.5, 0.2539], ["Si", 0.75, 0.75, 0.2539], ["Si", 0.125, 0.375, 0.2116], ["Si", 0.375, 0.125, 0.2116], ["Si", 0.125, 0.875, 0.2116], ["Si", 0.375, 0.625, 0.2116], ["Si", 0.625, 0.375, 0.2116], ["Si", 0.875, 0.125, 0.2116], ["Si", 0.625, 0.875, 0.2116], ["Si", 0.875, 0.625, 0.2116], ["Si", 0.0, 0.25, 0.1693], ["Si", 0.25, 0.0, 0.1693], ["Si", 0.0, 0.75, 0.1693], ["Si", 0.25, 0.5, 0.1693], ["Si", 0.5, 0.25, 0.1693], ["Si", 0.75, 0.0, 0.1693], ["Si", 0.5, 0.75, 0.1693], ["Si", 0.75, 0.5, 0.1693], ["Si", 0.125, 0.125, 0.127], ["Si", 0.375, 0.375, 0.127], ["Si", 0.125, 0.625, 0.127], ["Si", 0.375, 0.875, 0.127], ["Si", 0.625, 0.125, 0.127], ["Si", 0.875, 0.375, 0.127], ["Si", 0.625, 0.625, 0.127], ["Si", 0.875, 0.875, 0.127], ["Si", 0.0004, 0.9972, 0.0817], ["Si", 0.2452, 0.2535, 0.0853], ["Si", 0.0046, 0.4967, 0.0871], ["Si", 0.2514, 0.7511, 0.0797], ["Si", 0.5048, 0.9917, 0.0857], ["Si", 0.7451, 0.2538, 0.0864], ["Si", 0.4887, 0.5079, 0.0838], ["Si", 0.751, 0.7543, 0.0859], ["Si", 0.126, 0.3814, 0.0411], ["Si", 0.3651, 0.1124, 0.0498], ["Si", 0.1181, 0.8687, 0.035], ["Si", 0.3815, 0.6291, 0.0326], ["Si", 0.6112, 0.3753, 0.0462], ["Si", 0.8678, 0.1305, 0.0438], ["Si", 0.6318, 0.8733, 0.0404], ["Si", 0.8793, 0.6241, 0.0491], ["Si", 0.9593, 0.2896, 0.0062], ["Si", 0.2605, 0.9974, 0.9995], ["Si", 0.001, 0.7104, 0.9961], ["Si", 0.2261, 0.5178, 0.9933], ["Si", 0.4987, 0.2229, 0.01], ["Si", 0.7246, 0.033, 0.9999], ["Si", 0.5635, 0.7166, 0.9932], ["Si", 0.7456, 0.5043, 0.0112], ["Ta", 0.4387, 0.0495, 0.7151], ["Ta", 0.844, 0.3577, 0.9307], ["O", 0.4338, 0.118, 0.829], ["O", 0.6749, 0.6345, 0.8739], ["Al", 0.5974, 0.5429, 0.7396], ["Ta", 0.052, 0.3573, 0.5636], ["O", 0.8747, 0.308, 0.548], ["O", 0.8101, 0.0036, 0.7773], ["O", 0.7256, 0.5912, 0.7142], ["Al", 0.09, 0.1824, 0.7576], ["O", 0.9999, 0.0368, 0.9079], ["O", 0.2405, 0.2698, 0.4672], ["O", 0.3289, 0.6546, 0.6604], ["O", 0.2766, 0.4687, 0.7298], ["O", 0.3809, 0.8667, 0.8898], ["O", 0.2844, 0.9731, 0.7292], ["Ta", 0.0673, 0.2709, 0.8494], ["Al", 0.4662, 0.1985, 0.5699], ["Ta", 0.361, 0.3356, 0.7515], ["O", 0.0092, 0.8337, 0.5126], ["O", 0.3574, 0.1631, 0.5295], ["O", 0.3834, 0.8751, 0.4337], ["O", 0.5318, 0.3901, 0.7232], ["Al", 0.8558, 0.9734, 0.9087], ["Al", 0.7563, 0.1998, 0.8673], ["O", 0.5145, 0.0344, 0.4705], ["Al", 0.7399, 0.3917, 0.8027], ["Ta", 0.1914, 0.7804, 0.7824], ["O", 0.8559, 0.5089, 0.8194], ["O", 0.1011, 0.273, 0.6129], ["O", 0.6059, 0.1291, 0.9887], ["O", 0.5265, 0.7546, 0.618], ["O", 0.0478, 0.1507, 0.8097], ["Ta", 0.7531, 0.6826, 0.9231], ["Ta", 0.6282, 0.7038, 0.5063], ["O", 0.5712, 0.7893, 0.9468], ["O", 0.8029, 0.8276, 0.8933], ["O", 0.2207, 0.7401, 0.4707], ["N", 0.7051, 0.2592, 0.9194], ["O", 0.0404, 0.2949, 0.72], ["O", 0.9267, 0.396, 0.664], ["Al", 0.0027, 0.5373, 0.7966], ["Al", 0.199, 0.1354, 0.5006], ["Ta", 0.8817, 0.8791, 0.5465], ["Al", 0.4873, 0.2679, 0.8399], ["O", 0.0853, 0.408, 0.8167], ["O", 0.5996, 0.3059, 0.5691], ["O", 0.717, 0.9575, 0.6352], ["O", 0.3804, 0.4702, 0.4655], ["Al", 0.8835, 0.5236, 0.6288], ["O", 0.9059, 0.9116, 0.4369], ["O", 0.2229, 0.7156, 0.7285], ["Al", 0.8616, 0.663, 0.7098], ["Al", 0.3173, 0.3154, 0.9244], ["O", 0.9663, 0.8666, 0.5976], ["O", 0.9863, 0.4978, 0.5868], ["O", 0.1863, 0.4157, 0.5351], ["Ta", 0.4306, 0.9812, 0.5188], ["O", 0.4917, 0.4754, 0.6488], ["O", 0.4271, 0.3672, 0.8034], ["O", 0.6451, 0.5209, 0.7923], ["N", 0.4647, 0.979, 0.6637], ["Al", 0.7366, 0.6293, 0.8229], ["O", 0.5916, 0.9021, 0.8287], ["N", 0.1101, 0.0958, 0.4458], ["O", 0.7551, 0.7675, 0.472], ["O", 0.7966, 0.7679, 0.8062], ["O", 0.8993, 0.8268, 0.7115], ["Al", 0.3464, 0.6089, 0.7139], ["Al", 0.1443, 0.8922, 0.6025], ["O", 0.2396, 0.227, 0.7679], ["O", 0.4756, 0.6423, 0.7392], ["O", 0.7944, 0.2724, 0.774], ["O", 0.1042, 0.5605, 0.6714], ["Al", 0.9342, 0.9329, 0.7518], ["O", 0.5912, 0.0817, 0.7426], ["O", 0.4323, 0.2532, 0.9644], ["Al", 0.9422, 0.8526, 0.6551], ["N", 0.6721, 0.6073, 0.9779], ["O", 0.191, 0.0977, 0.9708], ["O", 0.3708, 0.924, 0.9766], ["O", 0.2523, 0.9712, 0.508], ["O", 0.8517, 0.0427, 0.5373], ["O", 0.382, 0.2402, 0.6168], ["N", 0.1203, 0.854, 0.66], ["Al", 0.6044, 0.478, 0.5706], ["O", 0.1147, 0.6163, 0.9825], ["O", 0.7412, 0.4627, 0.6054], ["O", 0.8017, 0.1986, 0.4715], ["Al", 0.2309, 0.1682, 0.6216], ["Ta", 0.5548, 0.9209, 0.6182], ["Al", 0.7452, 0.1377, 0.751], ["Al", 0.0928, 0.1408, 0.9315], ["N", 0.3914, 0.2164, 0.7028], ["O", 0.9035, 0.7309, 0.9588], ["O", 0.1565, 0.1363, 0.6701], ["O", 0.0541, 0.8734, 0.7825], ["O", 0.7328, 0.7949, 0.5504], ["O", 0.0387, 0.0479, 0.7302], ["N", 0.1797, 0.2488, 0.8956], ["O", 0.6521, 0.2869, 0.8369], ["Ta", 0.4385, 0.9516, 0.8435], ["Al", 0.4654, 0.9101, 0.9335], ["O", 0.4926, 0.8166, 0.5188], ["O", 0.8391, 0.5236, 0.9162], ["O", 0.5219, 0.0445, 0.9087], ["O", 0.6724, 0.5548, 0.5284], ["O", 0.6265, 0.211, 0.6508], ["Ta", 0.4981, 0.3129, 0.6659], ["Al", 0.1571, 0.9879, 0.6945], ["O", 0.9394, 0.0313, 0.6553], ["O", 0.782, 0.9973, 0.9562], ["O", 0.8173, 0.1583, 0.7013], ["O", 0.104, 0.5002, 0.4601], ["O", 0.9874, 0.2535, 0.9554], ["Al", 0.2343, 0.4299, 0.482], ["Al", 0.0311, 0.4556, 0.7026], ["Al", 0.7574, 0.104, 0.6528], ["O", 0.8439, 0.2095, 0.6215], ["O", 0.4497, 0.2924, 0.892], ["Al", 0.1732, 0.8199, 0.5147], ["O", 0.2041, 0.7916, 0.5665], ["O", 0.0619, 0.1973, 0.5251], ["O", 0.8936, 0.3891, 0.4375], ["O", 0.2721, 0.4455, 0.9523], ["Al", 0.5476, 0.1949, 0.9272], ["O", 0.7837, 0.0429, 0.8617], ["O", 0.1214, 0.6473, 0.8083], ["Al", 0.1749, 0.7, 0.6715], ["Al", 0.8991, 0.1799, 0.5136], ["Ta", 0.9766, 0.2032, 0.6677], ["O", 0.5568, 0.6304, 0.4581], ["Al", 0.7534, 0.9147, 0.8241], ["O", 0.2072, 0.0356, 0.5949], ["Al", 0.4432, 0.6152, 0.6226], ["O", 0.4671, 0.5524, 0.5741], ["N", 0.844, 0.3927, 0.9905], ["O", 0.9048, 0.2838, 0.8731], ["Al", 0.7605, 0.3075, 0.5884], ["N", 0.5141, 0.0298, 0.5702], ["O", 0.969, 0.5582, 0.7416], ["O", 0.8881, 0.6744, 0.6535], ["O", 0.3243, 0.8633, 0.8083]]}, "structure_after_r2scan": {"lattice_angstrom": [[10.88, 0.0, 0.0], [0.0, 10.88, 0.0], [0.0, 0.0, 32.131]], "sites_fractional": [["Si", 0.0045, 0.0042, 0.4151], ["Si", 0.1977, 0.2059, 0.4189], ["Si", 0.0019, 0.4753, 0.4224], ["Si", 0.2684, 0.7727, 0.4226], ["Si", 0.4765, 0.9814, 0.4199], ["Si", 0.7924, 0.2724, 0.4259], ["Si", 0.4834, 0.522, 0.4331], ["Si", 0.798, 0.8017, 0.4318], ["Si", 0.122, 0.3663, 0.3761], ["Si", 0.3688, 0.1272, 0.3811], ["Si", 0.1281, 0.872, 0.3781], ["Si", 0.3751, 0.6283, 0.3816], ["Si", 0.6223, 0.3815, 0.3929], ["Si", 0.8759, 0.133, 0.3771], ["Si", 0.6365, 0.8776, 0.3855], ["Si", 0.8854, 0.6348, 0.3894], ["Si", 0.9986, 0.2489, 0.3342], ["Si", 0.2513, 0.0002, 0.3372], ["Si", 0.9995, 0.747, 0.3389], ["Si", 0.2526, 0.5, 0.3387], ["Si", 0.5034, 0.2569, 0.3425], ["Si", 0.7493, 0.0019, 0.3386], ["Si", 0.5058, 0.7525, 0.3403], ["Si", 0.7498, 0.505, 0.345], ["Si", 0.125, 0.125, 0.2963], ["Si", 0.375, 0.375, 0.2963], ["Si", 0.125, 0.625, 0.2963], ["Si", 0.375, 0.875, 0.2963], ["Si", 0.625, 0.125, 0.2963], ["Si", 0.875, 0.375, 0.2963], ["Si", 0.625, 0.625, 0.2963], ["Si", 0.875, 0.875, 0.2963], ["Si", 0.0, 0.0, 0.2539], ["Si", 0.25, 0.25, 0.2539], ["Si", 0.0, 0.5, 0.2539], ["Si", 0.25, 0.75, 0.2539], ["Si", 0.5, 0.0, 0.2539], ["Si", 0.75, 0.25, 0.2539], ["Si", 0.5, 0.5, 0.2539], ["Si", 0.75, 0.75, 0.2539], ["Si", 0.125, 0.375, 0.2116], ["Si", 0.375, 0.125, 0.2116], ["Si", 0.125, 0.875, 0.2116], ["Si", 0.375, 0.625, 0.2116], ["Si", 0.625, 0.375, 0.2116], ["Si", 0.875, 0.125, 0.2116], ["Si", 0.625, 0.875, 0.2116], ["Si", 0.875, 0.625, 0.2116], ["Si", 0.0, 0.25, 0.1693], ["Si", 0.25, 0.0, 0.1693], ["Si", 0.0, 0.75, 0.1693], ["Si", 0.25, 0.5, 0.1693], ["Si", 0.5, 0.25, 0.1693], ["Si", 0.75, 0.0, 0.1693], ["Si", 0.5, 0.75, 0.1693], ["Si", 0.75, 0.5, 0.1693], ["Si", 0.125, 0.125, 0.127], ["Si", 0.375, 0.375, 0.127], ["Si", 0.125, 0.625, 0.127], ["Si", 0.375, 0.875, 0.127], ["Si", 0.625, 0.125, 0.127], ["Si", 0.875, 0.375, 0.127], ["Si", 0.625, 0.625, 0.127], ["Si", 0.875, 0.875, 0.127], ["Si", 0.0011, 0.9962, 0.0811], ["Si", 0.2463, 0.2518, 0.0847], ["Si", 0.005, 0.496, 0.0866], ["Si", 0.2521, 0.7498, 0.079], ["Si", 0.5046, 0.9917, 0.0848], ["Si", 0.7458, 0.2523, 0.0856], ["Si", 0.4898, 0.5056, 0.0832], ["Si", 0.7521, 0.7536, 0.0852], ["Si", 0.1254, 0.3789, 0.0401], ["Si", 0.3651, 0.1115, 0.0476], ["Si", 0.1179, 0.8667, 0.0336], ["Si", 0.3819, 0.6263, 0.0313], ["Si", 0.6109, 0.3726, 0.0446], ["Si", 0.8681, 0.1285, 0.0423], ["Si", 0.6324, 0.8723, 0.0388], ["Si", 0.8791, 0.6217, 0.0479], ["Si", 0.9584, 0.2881, 0.0047], ["Si", 0.2607, 0.9954, 0.9972], ["Si", 0.0018, 0.706, 0.9948], ["Si", 0.2255, 0.5142, 0.9923], ["Si", 0.4995, 0.2202, 0.0073], ["Si", 0.7256, 0.0313, 0.9978], ["Si", 0.5643, 0.715, 0.9917], ["Si", 0.7456, 0.5017, 0.0098], ["Ta", 0.4471, 0.05, 0.7051], ["Ta", 0.8444, 0.3551, 0.9285], ["O", 0.431, 0.1159, 0.8258], ["O", 0.6775, 0.6349, 0.871], ["Al", 0.5981, 0.55, 0.7343], ["Ta", 0.0481, 0.3529, 0.5582], ["O", 0.8694, 0.3016, 0.5437], ["O", 0.8129, 0.0043, 0.7729], ["O", 0.7257, 0.5964, 0.7089], ["Al", 0.0975, 0.1785, 0.753], ["O", 0.9987, 0.0401, 0.9032], ["O", 0.2394, 0.2654, 0.4651], ["O", 0.3249, 0.6425, 0.6538], ["O", 0.2786, 0.4686, 0.7247], ["O", 0.387, 0.8578, 0.8855], ["O", 0.2922, 0.9729, 0.7162], ["Ta", 0.0677, 0.2662, 0.8462], ["Al", 0.4661, 0.1941, 0.5641], ["Ta", 0.3681, 0.3336, 0.7425], ["O", 0.0037, 0.8194, 0.5099], ["O", 0.35, 0.156, 0.527], ["O", 0.3772, 0.8748, 0.4332], ["O", 0.5269, 0.4094, 0.7081], ["Al", 0.8558, 0.9719, 0.9061], ["Al", 0.7576, 0.1978, 0.865], ["O", 0.5097, 0.0331, 0.468], ["Al", 0.737, 0.3913, 0.7988], ["Ta", 0.1924, 0.7757, 0.7777], ["O", 0.8537, 0.5072, 0.8157], ["O", 0.0964, 0.2685, 0.6077], ["O", 0.6055, 0.1259, 0.9851], ["O", 0.5202, 0.7585, 0.6193], ["O", 0.0582, 0.1474, 0.8049], ["Ta", 0.7542, 0.6817, 0.9215], ["Ta", 0.6127, 0.6873, 0.5145], ["O", 0.5729, 0.7868, 0.9447], ["O", 0.8059, 0.8255, 0.8909], ["O", 0.2185, 0.7306, 0.4678], ["N", 0.7053, 0.2561, 0.9165], ["O", 0.0426, 0.2917, 0.7163], ["O", 0.9274, 0.3914, 0.6608], ["Al", 0.0014, 0.5342, 0.7934], ["Al", 0.1919, 0.1288, 0.4966], ["Ta", 0.8631, 0.8652, 0.5377], ["Al", 0.4891, 0.2641, 0.8358], ["O", 0.083, 0.404, 0.8131], ["O", 0.595, 0.3061, 0.567], ["O", 0.7325, 0.9512, 0.6313], ["O", 0.3793, 0.4677, 0.4642], ["Al", 0.8853, 0.519, 0.6259], ["O", 0.8985, 0.9142, 0.4386], ["O", 0.2227, 0.715, 0.7227], ["Al", 0.8628, 0.6656, 0.7048], ["Al", 0.319, 0.3145, 0.9221], ["O", 0.9544, 0.8615, 0.5901], ["O", 0.9824, 0.4914, 0.5828], ["O", 0.19, 0.4089, 0.5334], ["Ta", 0.4228, 0.9767, 0.5148], ["O", 0.4973, 0.4724, 0.6248], ["O", 0.4449, 0.3539, 0.7933], ["O", 0.645, 0.5227, 0.7871], ["N", 0.4882, 0.9901, 0.6536], ["Al", 0.7365, 0.6296, 0.8201], ["O", 0.5919, 0.9036, 0.8233], ["N", 0.1054, 0.0956, 0.443], ["O", 0.7558, 0.7771, 0.4825], ["O", 0.7968, 0.7678, 0.8025], ["O", 0.8956, 0.8298, 0.7055], ["Al", 0.346, 0.61, 0.7087], ["Al", 0.1308, 0.8858, 0.596], ["O", 0.2487, 0.2242, 0.7589], ["O", 0.4742, 0.6469, 0.7343], ["O", 0.7868, 0.2775, 0.7667], ["O", 0.0998, 0.5556, 0.6677], ["Al", 0.9352, 0.9341, 0.7459], ["O", 0.5929, 0.082, 0.7366], ["O", 0.434, 0.2505, 0.9611], ["Al", 0.9328, 0.8544, 0.6478], ["N", 0.6736, 0.6064, 0.9762], ["O", 0.1906, 0.0935, 0.9673], ["O", 0.369, 0.9229, 0.9725], ["O", 0.2429, 0.965, 0.5048], ["O", 0.8479, 0.0306, 0.531], ["O", 0.3787, 0.2383, 0.6104], ["N", 0.1129, 0.8481, 0.6535], ["Al", 0.6022, 0.4797, 0.5742], ["O", 0.1142, 0.6121, 0.9801], ["O", 0.7423, 0.4544, 0.6059], ["O", 0.7923, 0.1931, 0.4687], ["Al", 0.2272, 0.1644, 0.615], ["Ta", 0.5742, 0.915, 0.6087], ["Al", 0.7454, 0.1371, 0.7463], ["Al", 0.0923, 0.1404, 0.9289], ["N", 0.4008, 0.22, 0.6933], ["O", 0.9061, 0.726, 0.9561], ["O", 0.1595, 0.1385, 0.6648], ["O", 0.0559, 0.8683, 0.7748], ["O", 0.7044, 0.8007, 0.5576], ["O", 0.043, 0.047, 0.7247], ["N", 0.18, 0.2485, 0.8921], ["O", 0.655, 0.2837, 0.8333], ["Ta", 0.4394, 0.9494, 0.8403], ["Al", 0.4655, 0.9057, 0.9302], ["O", 0.477, 0.8142, 0.5195], ["O", 0.8374, 0.5205, 0.9135], ["O", 0.5198, 0.041, 0.9043], ["O", 0.6886, 0.5442, 0.5313], ["O", 0.631, 0.2115, 0.6462], ["Ta", 0.5012, 0.3145, 0.6546], ["Al", 0.155, 0.9855, 0.6863], ["O", 0.9485, 0.0316, 0.6498], ["O", 0.7839, 0.9971, 0.9537], ["O", 0.8213, 0.1517, 0.697], ["O", 0.0971, 0.4918, 0.461], ["O", 0.9879, 0.2521, 0.9534], ["Al", 0.233, 0.4249, 0.4796], ["Al", 0.029, 0.4517, 0.6999], ["Al", 0.7605, 0.1006, 0.6489], ["O", 0.8448, 0.2066, 0.6173], ["O", 0.4489, 0.291, 0.8877], ["Al", 0.1673, 0.8104, 0.5109], ["O", 0.1987, 0.7812, 0.563], ["O", 0.0561, 0.1922, 0.5217], ["O", 0.8896, 0.3839, 0.4371], ["O", 0.2707, 0.4416, 0.9508], ["Al", 0.5481, 0.1905, 0.9244], ["O", 0.7834, 0.0406, 0.858], ["O", 0.121, 0.6441, 0.804], ["Al", 0.1699, 0.6953, 0.6659], ["Al", 0.8932, 0.1727, 0.5094], ["Ta", 0.9802, 0.2014, 0.6631], ["O", 0.5602, 0.6249, 0.4621], ["Al", 0.7543, 0.9149, 0.8201], ["O", 0.2002, 0.0281, 0.5911], ["Al", 0.4355, 0.6258, 0.6128], ["O", 0.4912, 0.5976, 0.5609], ["N", 0.8426, 0.3897, 0.9879], ["O", 0.9048, 0.2809, 0.8694], ["Al", 0.7595, 0.3047, 0.5845], ["N", 0.5194, 0.0298, 0.5647], ["O", 0.9673, 0.557, 0.7381], ["O", 0.8871, 0.6711, 0.6487], ["O", 0.3211, 0.864, 0.8038]]}, "definitions": "The barrier for holes is the channel's valence edge less the insulator's, and that for electrons is the insulator's conduction edge less the channel's. By our own rule, the glass's valence edge passes over one filled level for every 20 anions, which in oxides usually puts it 0.2 to 0.7 eV under the highest, and with nitrogen can put it further. Its conduction edge passes over up to as many empty levels that are spread over fewer than ten atoms.", "run_times": ["r²SCAN and HSE06 on the channel's crystal in our DFT code (8 atoms): 26 s on 16 vCPUs (Intel Xeon).", "melt, quench and vibrations of the glass with PET-MAD, 6 runs (117 atoms): 2,170 to 2,951 s each on 4 vCPUs (AMD EPYC).", "r²SCAN relaxation of the glass in our DFT code, 6 runs (117 atoms): 241 to 539 s each on 16 vCPUs (AMD EPYC, Intel Xeon).", "levels of the glass in our DFT code, once with HSE06 and twice with dielectric-dependent PBE0, 6 runs (117 atoms): 189 to 455 s each on 16 vCPUs (AMD EPYC).", "melt and quench of the insulator on the channel with PET-MAD, 10 runs (231 atoms): 441 to 1,601 s each on 16 vCPUs (AMD EPYC, Intel Xeon).", "r²SCAN relaxation of the stack in our DFT code, 10 runs (231 atoms): 153 to 360 s each on 16 vCPUs (AMD EPYC, Intel Xeon)."]}